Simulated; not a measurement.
{"formula": "Ba(N3)Br", "space_group": "P2_1/m", "property": "spin–orbit splittings at the band edges", "method": {"name": "r²SCAN with spin–orbit coupling", "program": "dft", "known_error": "In our tests on 11 semiconductors with no atom heavier than tellurium, r²SCAN's split-off energies were typically 5% under the measured ones (in Carrier and Wei, arXiv:cond-mat/0403409), while its gaps are usually too narrow, and its spin splittings have had only one test against measurement (Sakano et al., arXiv:1205.3005)."}, "notes": ["The bands, and so the gap, were made self-consistent with spin–orbit coupling, with no atom moved.", "The crystal has an inversion, which with time reversal keeps every level twofold, so no band's spins are split.", "Coordinates of k are in the reciprocal axes of the conventional cell.", "The remaining notes are on the crystal's structure and ground state.", "r²SCAN makes azides too stable beside N₂. So an azide can seem stable though the real one would release energy by giving off N₂.", "The gap in r²SCAN is typically 20 to 30% too narrow, by our tests."], "values": {"r²SCAN_gap_without_the_coupling_eV": 4.44, "r²SCAN_gap_with_the_coupling_eV": 4.33, "valence_top_at": "Γ", "conduction_bottom_at": "zone-boundary point k = (0, 0, 0.5)", "valence_spin_splitting_meV": 0, "valence_spin_splitting_coefficient_α_eV_Å": 0, "conduction_spin_splitting_meV": 0, "conduction_spin_splitting_coefficient_α_eV_Å": 0}, "structure": {"cell": {"a": 5.712, "b": 4.57, "c": 8.107, "beta": 101}, "sites": [["Ba", "2e", 0.1812, 0.25, 0.2503], ["N", "2e", 0.1438, 0.25, 0.8825], ["N", "2e", 0.3472, 0.25, 0.8713], ["N", "2e", 0.5482, 0.25, 0.8618], ["Br", "2e", 0.7361, 0.25, 0.4457]], "relaxed_in": "r²SCAN", "starting_structure": "a calculated one, made by putting other elements into a structure from the Materials Project or the Crystallography Open Database and relaxing it with the learned potential PET-OMat"}, "ground_state": {"method": "r²SCAN", "program": "dft", "energy_above_hull_meV_per_atom": 30, "magnetic_order": "none"}, "notes_on_the_results": {"notes": ["Without the coupling, neither edge is a threefold level that lies clear of the other bands, so no split-off energy is given."]}, "run_times": {"this_property": ["r²SCAN+SOC single point with band energies (10 atoms, 48 k-points, with a search for the band edges over many further k-points): 11 s on 16 vCPUs (Intel Xeon)."]}}